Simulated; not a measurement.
{"formula": "ScMgGa4", "space_group": "Immm", "property": "relaxed structure and formation energy", "method": {"name": "r²SCAN", "program": "dft", "known_error": "On alloys and other crystals with few anions or none in our tests, it missed measured formation enthalpies by 0.05 eV per atom and volumes by 1.5% on average. Its competing phases and elements may have used any of our builds. Put on one zero, their energies agreed within 0.13 meV per atom in nine of ten, but about one magnetic run in fifty ended in another state."}, "notes": ["The hull is built from a list of measured and predicted phases of these elements, in the same method. Most of those were relaxed by a learned potential and then loosely by DFT, which in a few left the potential's cell as it was.", "In our tests the cohesive energies of 22 transition metals missed by 0.4 eV per atom on average, and a compound carries its elements' errors in proportion.", "The states at the Fermi level are averaged over about 0.1 eV.", "The formation energy is relative to hcp Sc (ferromagnetic in r²SCAN, unlike the real metal; the moments lower that metal by about 40 meV per Sc atom), hcp Mg and α-Ga.", "Our list of phases has no other structure of this formula, so none was compared."], "values": {"formation_energy_eV_per_atom": -0.369, "energy_above_hull_meV_per_atom": 31, "cohesive_energy_eV_per_atom": 3.22, "band_gap_eV": 0.0, "states_at_fermi_level_per_eV_per_atom": 0.35, "unenhanced_sommerfeld_coefficient_mJ_per_K2_per_mol_of_atoms": 0.82, "density_g_per_cm3": 5.45, "volume_Å3_per_atom": 17.69, "magnetic_order": "none", "dimensions_of_bonding": 3, "is_polar": false, "nearest_neighbours_Å": {"Ga–Ga": 2.54, "Mg–Ga": 2.86, "Sc–Ga": 2.93}, "neighbours": {"Sc": "12 Ga (4 at 2.93 and 8 at 3.09 Å) and 2 Mg at 3.20 Å", "Mg": "12 Ga (8 at 2.86 and 4 at 3.15 Å) and 2 Sc at 3.20 Å", "Ga": "4 Ga (2 at 2.54, 1 at 2.56 and 1 at 2.78 Å), 3 Mg (2 at 2.86 and 1 at 3.15 Å) and 3 Sc (1 at 2.93 and 2 at 3.09 Å)"}, "lowest_mixture_of_other_formulas": [{"formula": "ScGa3", "space_group": "Pm-3m", "share_of_atoms": 0.667, "formation_energy_eV_per_atom": -0.513, "structure_is_from": "the Materials Project"}, {"formula": "MgGa", "space_group": "Cmcm", "share_of_atoms": 0.333, "formation_energy_eV_per_atom": -0.173, "structure_is_by_analogy": true}], "energy_above_that_mixture_meV_per_atom": 31}, "structure": {"cell": {"a": 4.296, "b": 6.402, "c": 7.717}, "sites": [["Sc", "2a", 0, 0, 0], ["Mg", "2d", 0.5, 0, 0.5], ["Ga", "8l", 0, 0.2174, 0.334]], "relaxed_in": "r²SCAN", "before_relaxation": {"source": "a calculated one from the Alexandria database", "space_group": "Immm", "cell": {"a": 4.282, "b": 6.203, "c": 8.199}, "sites": [["Sc", "2a", 0, 0, 0], ["Mg", "2d", 0.5, 0, 0.5], ["Ga", "8l", 0, 0.2542, 0.3346]]}}, "notes_on_the_results": {"notes": ["DFT reaches this structure both by itself and after a learned potential has taken the relaxation's first steps. No distortion of lower symmetry was looked for, except any that an order of spins or orbitals brings, so the crystal may be unstable against one.", "No lower state came from starting with parallel or opposed spins."]}, "run_times": {"relaxation_and_ground_state": ["The learned potential PET-MAD, first guess at the structure, which DFT may not use (6 atoms): 10 s on 4 vCPUs (AMD EPYC).", "r²SCAN single point, 8 runs: from 6 s (6 atoms, 288 k-points, light settings) to 13 s (12 atoms, 144 k-points, spin-polarised, light settings) on 4 vCPUs (AMD EPYC), summing to 75 s.", "r²SCAN single point, 3 runs (12 atoms, spin-polarised, light settings): from 4 s (180 k-points) to 9 s (144 k-points) on 16 vCPUs (AMD EPYC), summing to 20 s.", "r²SCAN relaxation, 3 runs (6 atoms): from 10 s (160 k-points, 2 steps) to 26 s (360 k-points, 16 steps) on 4 vCPUs (AMD EPYC), summing to 48 s.", "r²SCAN relaxation (6 atoms, 864 k-points, 4 steps): 8 s on 16 vCPUs (AMD EPYC).", "r²SCAN single point with band energies (6 atoms, 500 k-points, bands at 348 k-points): 8 s on 16 vCPUs (AMD EPYC).", "Together these used 18 vCPU-minutes."]}}